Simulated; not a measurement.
{"formula": "Y2MnTe4", "space_group": "Fd-3m", "property": "dielectric response", "method": {"name": "r²SCAN+rVV10 finite displacements for the vibrations and the Born charges, by forces and Berry phases, and PBEsol+U (U = 3.9 eV on Mn) perturbation theory for the electronic permittivity, at 0 K, in its magnetic order and averaged over that order's domains", "program": "dft", "known_error": "In our tests on magnetic insulators, nearly all with a U, PBEsol's electronic permittivity on its own structures was typically 17% above the measured one (17 crystals, whose mean errors ran from 5 to 40%), and in CrN, where it stood in as it does here, both permittivities were about 35% above those of one measured film."}, "notes": ["The indices and the reflectance, at normal incidence, hold well below the gap and above the vibrations, and the polarisability is by Clausius and Mossotti's relation.", "Tensors have x along a and y in the plane of a and b, and a Born tensor is that of the atom at its site's listed position, with a row for each direction of the field.", "The listed frequencies are harmonic, at Γ and transverse, with each degenerate set given once. Stability away from Γ wasn't calculated.", "The values leave out spin–orbit coupling.", "The remaining notes are on the crystal's structure and ground state.", "Without a U, the gap in r²SCAN+rVV10 of a compound with moments on an open d shell can be several times too narrow.", "With spin–orbit coupling a gap in r²SCAN+rVV10 is usually too narrow, so it needn't be nearer the real one than the gap without.", "r²SCAN+rVV10 can choose the wrong magnetic order, or give one to a crystal that really has none."], "caution": "Some of these results are doubtful; see the notes after them.", "values": {"static_permittivity": 14.8, "electronic_permittivity": 8.73, "ionic_permittivity": 6.06, "refractive_index": 2.96, "principal_refractive_indices": [2.955, 2.955, 2.955], "birefringence": 0.0, "reflectance_below_the_gap": 0.244, "electronic_polarisability_Å3_per_formula_unit": 40.9, "static_permittivity_tensor": [[14.8, 0, 0], [0, 14.8, 0], [0, 0, 14.8]], "electronic_permittivity_tensor": [[8.73, 0, 0], [0, 8.73, 0], [0, 0, 8.73]], "born_charges_e": [{"site": "Y", "mean": 3.7, "tensor": [[3.7, 0.45, 0.45], [0.45, 3.7, 0.45], [0.45, 0.45, 3.7]]}, {"site": "Mn", "mean": 2.51}, {"site": "Te", "mean": -2.48, "tensor": [[-2.48, -0.28, -0.28], [-0.28, -2.48, -0.28], [-0.28, -0.28, -2.48]]}], "infrared_active_frequencies_cm-1": [55, 135, 175, 186], "permittivity_that_each_adds": [0.28, 3.97, 1.43, 0.39], "other_optical_frequencies_cm-1": [41, 62, 88, 88, 88, 110, 122, 138, 145, 148, 180, 199], "highest_polar_longitudinal_frequency_cm-1": 205}, "structure": {"origin_choice": 2, "cell": {"a": 12.391}, "sites": [["Y", "16c", 0, 0, 0], ["Mn", "8b", 0.375, 0.375, 0.375], ["Te", "32e", 0.2476, 0.2476, 0.2476]], "relaxed_in": "r²SCAN+rVV10", "starting_structure": "a calculated one from the Alexandria database"}, "ground_state": {"method": "r²SCAN+rVV10", "program": "dft", "energy_above_hull_meV_per_atom": 28, "magnetic_order": "antiferromagnetic"}, "notes_on_the_results": {"notes": ["Perturbation theory here doesn't take r²SCAN with spin, so the electronic permittivity is PBEsol+U's, on the same structure. HSE06 gave no electronic permittivity. One of its runs stopped before its end. So PBEsol stood in for HSE06, with a U of 3.9 eV on Mn. In our tests PBEsol+U's value was 8 to 34% above HSE06's in seven magnets, and 81% in one with a narrow gap, so it doesn't compare well with another crystal's in HSE06.", "Of the 6.06 that the ions add to the mean permittivity, 3.97 comes from the vibration at 135 cm⁻¹ (kinetic energy 76% Y and 24% Te) and 1.43 from that at 175 cm⁻¹ (72% Mn and 27% Te). The lowest vibration that adds 0.1 or more is at 55 cm⁻¹ (65% Te, 18% Y and 17% Mn), and adds 0.28. The polar vibrations' mean frequency, weighted by what each adds and taken over inverse squares, is 128 cm⁻¹.", "The lowest optical vibration's kinetic energy is 68% Te and 32% Y, and the highest one's 81% Y and 19% Te.", "With so narrow a gap the electronic permittivity can be far off.", "The structure's symmetry forbids piezoelectricity.", "For comparison, the crystal was relaxed again and calculated wholly in PBEsol, with a U of 3.9 eV on Mn, without dispersion forces. Its volume there is 0.9% smaller. Its gap on the k-mesh is then 0.47 eV. That gives a mean electronic permittivity of 8.76 and a static one of 15.8, with the lowest vibration at 35 cm⁻¹. That relaxation, and any run in PBEsol with phonons or Berry phases, count in this record's times, but not in its values.", "The remaining notes are on the crystal's structure and ground state.", "The ground state's band edges weren't searched for again with spin–orbit coupling, so its gap with that may be too wide."]}, "run_times": {"this_property": ["r²SCAN+rVV10 finite-difference Γ-point phonons with their ground state (28 atoms, 36 k-points, spin-polarised): 44 min on 16 vCPUs (Intel Xeon).", "r²SCAN+rVV10 single point with Berry-phase polarisation, 16 runs (28 atoms, 75 k-points, spin-polarised): 59 s to 4.4 min each on 16 vCPUs, summing to 39 min.", "HSE06 single point (28 atoms, 8 k-points, spin-polarised): 3.2 min on 16 vCPUs (Intel Xeon).", "HSE06 DFPT permittivity and Born charges with their ground state, unfinished (28 atoms, 8 k-points, spin-polarised): 10 h on 32 vCPUs (Intel Xeon).", "PBEsol+U single point, 2 runs (28 atoms, 18 k-points, spin-polarised): 29 to 44 s each on 4 vCPUs (AMD EPYC).", "PBEsol+U single point, 3 runs (28 atoms, spin-polarised): from 19 s (36 k-points) to 34 s (64 k-points) on 16 vCPUs, summing to 81 s.", "PBEsol+U search for the lowest filling of the orbitals (28 atoms, 4 k-points, spin-polarised, light settings): 21 s on 4 vCPUs (AMD EPYC).", "PBEsol+U single point with band energies, 4 runs (28 atoms, 36 k-points, spin-polarised): from 19 s (bands at 4 k-points) to 76 s (bands at 52 k-points) on 16 vCPUs, summing to 3.1 min.", "PBEsol+U DFPT permittivity and Born charges with their ground state (28 atoms, 36 k-points, further k-points of its own for the field's response, spin-polarised): 40 min on 16 vCPUs (Intel Xeon).", "PBEsol+U relaxation (28 atoms, 36 k-points, spin-polarised, 5 steps): 40 s on 16 vCPUs (AMD EPYC).", "PBEsol+U DFPT Γ-point phonons, permittivity and Born charges with their ground state (28 atoms, 36 k-points, further k-points of its own for the field's response, spin-polarised): 20 min on 16 vCPUs (AMD EPYC).", "Together these used 361 vCPU-hours."]}}